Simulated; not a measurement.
{"formula": "Cs2NbCl6", "space_group": "I4/mmm", "property": "relaxed structure and formation energy", "method": {"name": "r²SCAN+rVV10", "program": "our DFT code"}, "notes": ["A learned potential took the relaxation's first steps, and DFT finished it. No distortion of lower symmetry was looked for, except any that an order of spins or orbitals brings, so the crystal may be unstable against one.", "The hull is built from a list of measured and predicted phases of these elements, in the same method. Most of those were relaxed by a learned potential and then loosely by DFT, which in a few left the potential's cell as it was.", "In our tests the cohesive energies of 22 transition metals missed by 0.4 eV per atom on average, and a compound carries its elements' errors in proportion.", "A label such as Cl1 counts that element's sites, in the structure's order.", "The formation energy is relative to bcc Cs, bcc Nb and Cl₂ molecules.", "Its gap is called direct or indirect in the zone of the magnetic cell, which is twice as large as the crystal's primitive cell and folds its bands.", "Without a U, the gap in r²SCAN+rVV10 of a compound with moments on an open d shell can be several times too narrow.", "r²SCAN+rVV10 can choose the wrong magnetic order, or give one to a crystal that really has none."], "caution": "Some of these results are doubtful; see the notes after them.", "values": {"formation_energy_eV_per_atom": -2.056, "energy_above_hull_meV_per_atom": 0, "cohesive_energy_eV_per_atom": 3.86, "band_gap_eV": 0.48, "gap_is_direct": false, "least_direct_gap_eV": 0.5, "density_g_per_cm3": 3.55, "volume_Å3_per_atom": 29.73, "magnetic_order": "antiferromagnetic", "kind_of_order_is_decided_in_this_method": true, "net_moment_μB_per_formula_unit": 0.0, "dimensions_of_bonding": 3, "is_polar": false, "nearest_neighbours_Å": {"Nb–Cl": 2.4, "Cs–Cl": 3.6}, "neighbours": {"Cs": "12 Cl (8 at 3.60 and 4 at 3.66 Å) [CsCl₁₂ cuboctahedron]", "Nb": "6 Cl (2 at 2.40 and 4 at 2.44 Å) [NbCl₆ octahedron]", "Cl1": "1 Nb at 2.40 Å and 4 Cs at 3.66 Å", "Cl2": "1 Nb at 2.44 Å and 4 Cs at 3.60 Å"}, "lowest_mixture_of_other_formulas": [{"formula": "Cs3NbCl7", "space_group": "P4/mbm", "share_of_atoms": 0.524, "formation_energy_eV_per_atom": -2.071, "structure_is_from": "Alexandria"}, {"formula": "CsNbCl6", "space_group": "C2/c", "share_of_atoms": 0.254, "formation_energy_eV_per_atom": -1.857, "structure_is_from": "the Materials Project"}, {"formula": "Cs3Nb2Cl9", "space_group": "P6_3/mmc", "share_of_atoms": 0.222, "formation_energy_eV_per_atom": -2.012, "structure_is_by_analogy": true}], "energy_above_that_mixture_meV_per_atom": -52}, "measured": ["Measured on Cs2NbCl6 (Fm-3m): formation enthalpy -1663 kJ/mol.", "Measured on Cs2NbCl6 (Fm-3m): formation enthalpy -1663 kJ/mol, or -1.915 eV/atom."], "structure": {"cell": {"a": 7.311, "c": 10.013}, "sites": [["Cs", "4d", 0, 0.5, 0.25], ["Nb", "2a", 0, 0, 0], ["Cl", "4e", 0, 0, 0.2401], ["Cl", "8h", 0.2357, 0.2357, 0]], "relaxed_in": "r²SCAN+rVV10", "before_relaxation": {"source": "a guess, made by putting other elements into another crystal's structure, and relaxing or resizing it with learned potentials", "space_group": "I4/mmm", "cell": {"a": 7.36, "c": 10.231}, "sites": [["Cs", "4d", 0, 0.5, 0.25], ["Nb", "2a", 0, 0, 0], ["Cl", "4e", 0, 0, 0.236], ["Cl", "8h", 0.2328, 0.2328, 0]]}}, "notes_on_the_results": {"notes": ["An estimate puts this formula's other structure higher. It rests on a stored DFT result in VASP's r²SCAN+D3, shifted by a fit to the scale of our DFT code's r²SCAN+rVV10. Only the shift depends on a structure that a learned potential relaxed. The nearest is in space group Fm-3m, and is estimated to lie about 5 meV per atom higher.", "The relaxed crystal is itself among the listed phases, one built by analogy with a form of Rb₂NbCl₆.", "In its magnetic order, a distortion strains the crystal by up to 0.5% and shifts atoms by up to 0.02 Å, which is averaged out in the structure that is given."], "on_the_method": {"known_error": "On compounds with a large volume per atom in our tests, it missed measured formation enthalpies by 0.06 eV per atom and volumes by 1.7% on average. Its competing phases and elements may have used any of our builds. Put on one zero, their energies agreed within 0.13 meV per atom in nine of ten, but about one magnetic run in fifty ended in another state."}}, "run_times": {"relaxation_and_ground_state": ["The learned potential PET-MAD, first guess at the structure, which DFT may not use (9 atoms): 9 s on 4 vCPUs (AMD EPYC).", "Our DFT code, r²SCAN+rVV10 single point, 7 runs: from 6 s (9 atoms, 75 k-points, light settings) to 36 s (9 atoms, 6×6×6 k-mesh, spin-polarised) on 4 vCPUs (Intel Xeon), summing to 2.8 min.", "Our DFT code, r²SCAN+rVV10 single point, 4 runs (18 atoms, spin-polarised): from 9 s (32 k-points, light settings) to 23 s (108 k-points) on 16 vCPUs (Intel Xeon), summing to 66 s.", "Our DFT code, r²SCAN+rVV10 relaxation, 2 runs (spin-polarised): 11 s (9 atoms, 75 k-points, 7 steps) and 24 s (18 atoms, 32 k-points, 6 steps) on 16 vCPUs (Intel Xeon).", "Our DFT code, r²SCAN+rVV10 single point with band energies, 2 runs (18 atoms, 108 k-points, spin-polarised): 49 s (bands at 58 k-points) and 61 s (bands at 89 k-points) on 16 vCPUs (Intel Xeon).", "Together these used 68 vCPU-minutes."]}}